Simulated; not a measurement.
{"formula": "GaAlSb2", "space_group": "P-4m2", "property": "point defect", "of": {"defect": "Co on Ga's site"}, "method": {"name": "r²SCAN+rVV10 supercell at one k-point, searched from several starting structures in PBEsol, corrected for its size, and set against HSE06's band edges, with the energies of the states that are stable or nearly so from a larger supercell of 96 atoms", "program": "VASP 6.6.1, with our DFT code for the band edges and the permittivity, and pydefect 0.10.1 for the correction", "known_error": "Twenty-nine levels of Ti to Cu, nearly all in tetrahedral semiconductors, were 0.2 eV from measured ones on average, but both in gaps of over 3.5 eV were 0.8 too high; formation energies were 0.5 eV off for Schottky and Frenkel pairs, nearly all in halides, and a like calculation of neutral oxygen vacancies was 0.8 eV off; those tests had no larger supercell."}, "notes": ["Charges from +2 to −4 were calculated, in a supercell of 48 atoms whose images lie 11.5 Å apart. There, at one mean-value k-point, away from Γ, VASP relaxed 36 defect structures with PBEsol, and then, with r²SCAN+rVV10, the best at each charge that the defect held. A relaxation stops, often at its first step in the second functional, once it is predicted to gain under 4 meV more in the first or 8 meV in the second, and that gain is counted. One that runs out of steps may have up to 50 meV left. The size correction (after Kumagai and Oba) uses a static permittivity of 13.6.", "Where Co has a partly filled d or f shell, its levels are less sure, since r²SCAN misplaces such a shell.", "An electron that might trap itself beside it wasn't sought. Only the nearest neighbours are listed, so longer bonds may be left out.", "The remaining notes are on the crystal's structure and ground state.", "Without spin–orbit coupling, a narrow gap in r²SCAN+rVV10 of a compound of Sb, Te, Hg or Tl can be too wide as well as too narrow.", "With spin–orbit coupling a gap in r²SCAN+rVV10 is usually too narrow, so it needn't be nearer the real one than the gap without."], "caution": "Some of these results are doubtful; see the notes after them.", "structure": {"cell": {"a": 4.338, "c": 6.129}, "sites": [["Ga", "1a", 0, 0, 0], ["Al", "1c", 0.5, 0.5, 0.5], ["Sb", "2g", 0, 0.5, 0.2487]], "relaxed_in": "r²SCAN+rVV10", "starting_structure": "an ordered model of a disordered alloy, made by putting other elements into a structure from the Materials Project or the Crystallography Open Database and relaxing it with the learned potential PET-OMat"}, "values": {"host_band_gap_eV": 1.1, "stable_charges": [0, -1], "transition_levels": [{"charges": "0/-1", "above_valence_band_eV": 0.09, "below_conduction_band_eV": 1.01}], "formation_energy_with_fermi_level_at_valence_band_top_eV": {"0": 2.01, "-1": 2.1, "-2": 3.34}, "formation_energy_with_fermi_level_in_mid_gap_eV": 1.55, "growth_for_these_energies": {"favours_the_defect": "most", "chemical_potentials_from_elements_at_0_K_eV": {"Co": -0.6, "Ga": -0.41}, "in_equilibrium_with": ["solid AlSb from the Materials Project", "solid CoAl from the Materials Project", "solid CoSb₃ from the Materials Project"]}, "unpaired_electrons": {"0": 2, "-1": 3}}, "ground_state": {"method": "r²SCAN+rVV10", "program": "our DFT code", "energy_above_hull_meV_per_atom": 4, "magnetic_order": "none"}, "notes_on_the_results": {"notes": ["Aligned by the mean electrostatic potential, HSE06's valence-band top lies 0.17 eV below r²SCAN+rVV10's, and its conduction-band bottom 0.20 eV above r²SCAN+rVV10's, whose gap is 0.73 eV with the supercell's settings. These values leave out spin–orbit coupling, which narrows the ground state's gap by 0.21 eV. Unless it is said below, a deep level stays put while those edges move, so its depth changes by that edge's shift.", "With r²SCAN+rVV10, VASP also relaxed the states that are stable or nearly so in a larger supercell, of 96 atoms whose images lie 15.0 Å apart, and corrected them likewise. That changed their energies by +0.03 eV at +1, +0.10 eV at 0, +0.01 eV at −1 and +0.01 eV at −2. The results include those changes, while the structures and any other state's energy are the first cell's. Counting from the valence-band top, the first cell alone gave (0/−1) at 0.19 eV.", "At a charge of 0 the hole has a wide orbital made of the band's own states, so that hole's energy is counted from the valence-band top, and moves with it from r²SCAN to HSE06.", "At a charge of 0, with two unpaired electrons and 88% of the atoms' spin on one Co, it has 4 Sb at 2.53 Å, where Ga had 4 Sb at 2.65 Å. At a charge of −1, with three unpaired electrons and 87% of the atoms' spin on one Co, it has 4 Sb at 2.55 Å, where Ga had 4 Sb at 2.65 Å.", "These energies put the crystal 4 meV per atom above its competing phases of other formulas, which is within the functional's error, so it is taken as level with them, which narrows the chemical potentials' range or fixes them.", "These numbers aren't settled, and are only for information. With the Fermi level at the valence-band top, the formation energy came out at 2.76 eV at a charge of +2.", "With the Fermi level at the valence-band top, the formation energy is 2.22 eV at a charge of +1, 5.42 eV at −3 and 7.84 eV at −4. By these runs those charges are never stable, and in a larger cell the defect may not keep them.", "Another form of this crystal is 1 meV per atom lower, so this one may be unstable to a distortion that this supercell can't hold."]}, "run_times": {"this_property": ["Our DFT code, r²SCAN single point, 2 runs (4 atoms): 5 s (72 k-points) and 13 s (360 k-points) on 4 vCPUs.", "Our DFT code, r²SCAN single point with band energies, 5 runs (4 atoms, 245 k-points): from 7 s (bands at 7 k-points) to 17 s (bands at 100 k-points) on 4 vCPUs, summing to 53 s.", "Our DFT code, HSE06 single point with band energies (4 atoms, 108 k-points, bands at 2 k-points): 31 s on 16 vCPUs (Intel Xeon).", "Our DFT code, r²SCAN DFPT Γ-point phonons, permittivity and Born charges with their ground state (4 atoms, 245 k-points, 1,568-point k-mesh for the density and further k-points of its own for the field's response): 66 s on 16 vCPUs (Intel Xeon).", "pydefect, finite-size charge corrections, 44 runs: 1 to 3 s each on 4 vCPUs, summing to 94 s.", "Its runs, timed or not, include those on the perfect crystal, and any on an element, but not those behind its hull of competing phases."]}}